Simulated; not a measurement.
{"material": "Pt3Sn", "space_group": "Pm-3m (221)", "method": "Plane-wave PAW DFT in our DFT code, on a perfect, fully ordered crystal, which may really be disordered, or stable only at another pressure or temperature. The main method, r²SCAN, relaxed it at 0 K within its space group, and searched its primitive cell for a lower electronic or magnetic state. Its Fermi surface is in r²SCAN, PBEsol, LAK (the meta-GGA of Lebeda, Aschebrock and Kümmel), HSE06 and r²SCAN with spin–orbit coupling, all from that structure and any moments, with no further search. Spin–orbit coupling is left out unless it's named. The interpolated bands were cut into sheets at a row of energies, for a thermal mean at 295 K, and Chambers's formula was summed over the electrons' semiclassical orbits on them, without magnetic breakdown. Except in any section on phonons, the scattering isn't calculated. Every state is assumed to have either the same mean free path λ or the same relaxation time, whose size then cancels from the weak-field Hall coefficient.", "definitions": "The Hall tensor R is that of E = (R B) × J, and is negative for electrons. Its mean is a third of its trace. The Hall density is 1/|eR|, from that mean, and counts the carriers only for a single round pocket. ρλ is the resistivity times an equal path, and its mean is that of the mean conductivity. The Hall mobility is the size of the mean R over the mean resistivity, so in an anisotropic metal it mixes directions. It's left out where the anisotropy is extreme, or puts it above the mobility for every choice of axes. The ballistic conductance is per area of the named plane. x lies along a, y in the plane of a and b, and z at right angles to both.", "tests": "Our tests, as shares of a Hall tensor's largest component (or of 0.5e-10 m³/C, if that is more), for assumed scattering: in the main method, finer meshes and sheets moved about 4,000 metals' tensors at 0 K by a median 0.3%, about one in 100 by over 10%, and the worst by 56%. Our own sum over the triangles stands in for the orbits where the usual sheets failed, where ρλ differs over tenfold between directions, or where the tensors at 0 and 295 K lie very far apart. In PBEsol, VASP with BoltzTraP2 repeated 131 cells of up to 8 atoms within a median 2.5% for equal paths and 5% for equal times, though a tenth were over about 20% off, and the worst 73%. The finer settings moved the mean transverse magnetoresistance at 100 T nm by a median 0.3% of itself and up to 20%, where it's over 0.001%. HSE06's k-mesh is twice as coarse as the others', and neither it nor the phonons' meshes were tested.", "lab_check": "Our Hall coefficients missed their lab check, which was fixed beforehand for equal paths. In 15 nonmagnetic compounds at room temperature, two of them silicides and none an aluminide, the main method's differed from the measured ones by a median 59%, with one sign wrong, and 5 of 14 elements' signs were wrong too. For equal times the compounds' differed by 57%, with no sign wrong. With the phonons' own scattering they differed by 39%, with no sign wrong, in the 14 that gave a value. Most of the measurements are of films or were read off figures, and three doubtful ones were left out. Other studies of three of our worst misses, which we looked for only afterwards, differ from those used by up to tenfold and lie nearer to ours, so these figures may overstate our errors up to twofold.", "series": ["The Pt–Sn system: Hall coefficients", "Crystals in Pm-3m with 1 Sn and 3 X in the primitive cell: Hall coefficients", "Crystals in Pm-3m with 3 Pt and 1 X in the primitive cell: Hall coefficients"], "doubts": ["Some of these results are doubtful; see the notes after them."], "with_the_phonons'_scattering": {"method": "The linearised Boltzmann equation was solved at 295 K, at each functional's own 0 K lattice and without spin–orbit coupling, with harmonic phonons and their couplings from density-functional perturbation theory. It leaves out thermal expansion, anharmonicity, defects and all other scattering. The mean free path is ρλ over the resistivity, averaged over three axes.", "no_result": {"r²SCAN": "Its harmonic phonons have imaginary modes, of up to 1.8i meV, beside which the scattering has no converged value.", "PBEsol": "Its harmonic phonons have imaginary modes, of up to 0.93i meV, beside which the scattering has no converged value.", "RPBE": "Its harmonic phonons have imaginary modes, of up to 2.2i meV, beside which the scattering has no converged value."}}, "Hall_coefficient_at_295_K_for_assumed_scattering_1e-10_m3_C": {"r²SCAN": {"equal_mean_free_paths": 2.97, "equal_relaxation_times": -6.21}, "PBEsol": {"equal_mean_free_paths": 2.78, "equal_relaxation_times": -5.61}, "LAK": {"equal_mean_free_paths": 3.1, "equal_relaxation_times": -6.69}, "HSE06": {"equal_mean_free_paths": 4.05, "equal_relaxation_times": -9.18}, "r²SCAN with spin–orbit coupling": {"equal_mean_free_paths": 14.3, "equal_relaxation_times": 3.96}}, "its_mean_for_equal_paths": {"sign": "All 5 methods with a value have it positive, though they share that assumption.", "range_across_methods_1e-10_m3_C": 11.5, "as_percent_of_their_mean_size": 210.0, "equal_times_give_the_opposite_sign_in": ["r²SCAN", "PBEsol", "LAK", "HSE06"]}, "from_that_mean": {"r²SCAN with spin–orbit coupling": {"sign": "as of holes", "Hall_density_1e22_per_cm3": 0.438, "Hall_density_per_atom": 0.0714, "Hall_mobility_for_each_nm_of_path_cm2_V_s": 3.86}}, "by_band_in_r²SCAN_for_equal_paths": {"about": "The bands near the Fermi level, upwards in energy, but for those with next to no part. Two that a screw axis sticks together on a face of the zone count as one.", "bands": [{"percent_of_the_conductivity": 57.7, "part_of_the_mean_Hall_coefficient_1e-10_m3_C": 10.4}, {"percent_of_the_conductivity": 22.7, "part_of_the_mean_Hall_coefficient_1e-10_m3_C": -3.85}, {"percent_of_the_conductivity": 19.6, "part_of_the_mean_Hall_coefficient_1e-10_m3_C": -3.6}]}, "magnetoresistance": {"about": "The rise of the resistivity in a field, in % and to no finer than 0.001, for equal paths. It depends only on the field times the path. A mean is over fields and currents along x, y and z. These values have no lab check.", "transverse_mean": {"r²SCAN": {"100 T nm": 0.85, "1000 T nm": 42.0}, "PBEsol": {"100 T nm": 0.84, "1000 T nm": 41.0}, "LAK": {"100 T nm": 0.87, "1000 T nm": 42.0}, "HSE06": {"100 T nm": 0.95, "1000 T nm": 45.0}, "r²SCAN with spin–orbit coupling": {"100 T nm": 1.5, "1000 T nm": 70.0}}, "longitudinal_mean": {"r²SCAN": {"100 T nm": 0.088, "1000 T nm": 1.4}, "PBEsol": {"100 T nm": 0.095, "1000 T nm": 1.6}, "LAK": {"100 T nm": 0.089, "1000 T nm": 1.4}, "HSE06": {"100 T nm": 0.072, "1000 T nm": 1.1}, "r²SCAN with spin–orbit coupling": {"100 T nm": 0.45, "1000 T nm": 9.0}}}, "Fermi_surface": {"r²SCAN": {"rho_lambda_1e-16_ohm_m2": 31.9, "mean_speed_1e5_m_s": 3.61, "ballistic_conductance_1e15_S_m2": {"(001)": 0.211, "(110)": 0.239, "(111)": 0.242}}, "PBEsol": {"rho_lambda_1e-16_ohm_m2": 31.6, "mean_speed_1e5_m_s": 3.41, "ballistic_conductance_1e15_S_m2": {"(001)": 0.211, "(110)": 0.242, "(111)": 0.246}}, "LAK": {"rho_lambda_1e-16_ohm_m2": 32.2, "mean_speed_1e5_m_s": 3.64, "ballistic_conductance_1e15_S_m2": {"(001)": 0.21, "(110)": 0.237, "(111)": 0.24}}, "HSE06": {"rho_lambda_1e-16_ohm_m2": 35.1, "mean_speed_1e5_m_s": 4.04, "ballistic_conductance_1e15_S_m2": {"(001)": 0.195, "(110)": 0.218, "(111)": 0.22}}, "r²SCAN with spin–orbit coupling": {"rho_lambda_1e-16_ohm_m2": 37.0, "mean_speed_1e5_m_s": 2.51, "ballistic_conductance_1e15_S_m2": {"(001)": 0.189, "(110)": 0.204, "(111)": 0.207}}}, "at_0_K": {"Hall_coefficient_1e-10_m3_C": {"r²SCAN": {"equal_mean_free_paths": 2.95, "equal_relaxation_times": -5.69}}, "largest_change_of_a_component_with_finer_meshes_and_sheets_in_r²SCAN": {"equal_mean_free_paths": {"1e-10_m3_C": 0.002, "percent_of_the_largest_component": 0.1}, "equal_relaxation_times": {"1e-10_m3_C": 0.015, "percent_of_the_largest_component": 0.3}}}, "copper_calculated_likewise": {"Hall_coefficient_at_295_K_1e-10_m3_C": {"with_the_phonons'_scattering": {"r²SCAN": -0.399, "PBEsol": -0.389, "RPBE": -0.477}, "equal_mean_free_paths": {"r²SCAN": -0.357, "PBEsol": -0.358, "LAK": -0.35, "HSE06": -0.375}, "equal_relaxation_times": {"r²SCAN": -0.452, "PBEsol": -0.453, "LAK": -0.444, "HSE06": -0.472}}, "transverse_magnetoresistance_at_100_T_nm_percent": {"r²SCAN": 0.027, "PBEsol": 0.027, "LAK": 0.027, "HSE06": 0.028}}, "structure_in_r²SCAN": {"conventional_cell": {"lengths_A": [4.0255, 4.0255, 4.0255], "angles_deg": [90.0, 90.0, 90.0]}, "primitive_vectors_A": [[4.0255, 0.0, 0.0], [0.0, 4.0255, 0.0], [0.0, 0.0, 4.0255]], "fractional_sites": [["Pt", 0.0, 0.5, 0.5], ["Pt", 0.5, 0.0, 0.5], ["Pt", 0.5, 0.5, 0.0], ["Sn", 0.0, 0.0, 0.0]]}, "notes_on_the_results": {"doubts": ["Its lattice has imaginary harmonic phonons at 295 K in r²SCAN, PBEsol and RPBE, of up to 2.2i meV. Whether the real crystal keeps this structure wasn't calculated. In PBEsol the program warned that its phonons hadn't converged with their meshes.", "The mean Hall coefficient's sign depends on the scattering: r²SCAN's for equal paths is the opposite of that for equal times, and so may be wrong.", "In r²SCAN its bands' parts of the mean Hall coefficient for equal paths nearly cancel, so unequal scattering could change even its sign."]}, "run_times": ["r²SCAN relaxation of the crystal, with a search for lower electronic states, in our DFT code (4 atoms): 61 s on 32 vCPUs (Intel Xeon).", "r²SCAN Fermi sheets at 295 K, with their orbits in a magnetic field, in our DFT code (4 atoms): 21 s on 16 vCPUs (AMD EPYC).", "r²SCAN Fermi sheets at 0 K, with their orbits in a magnetic field, in our DFT code, 2 runs (4 atoms): 9 to 18 s each on 16 vCPUs (AMD EPYC, Intel Xeon).", "PBEsol Fermi sheets at 295 K, with their orbits in a magnetic field, in our DFT code (4 atoms): 16 s on 16 vCPUs (AMD EPYC).", "LAK Fermi sheets at 295 K, with their orbits in a magnetic field, in our DFT code (4 atoms): 45 s on 16 vCPUs (Intel Xeon).", "HSE06 Fermi sheets at 295 K, with their orbits in a magnetic field, in our DFT code (4 atoms): 42 s on 16 vCPUs (AMD EPYC 9755).", "r²SCAN with spin–orbit coupling Fermi sheets at 295 K, with their orbits in a magnetic field, in our DFT code (4 atoms): 41 s on 16 vCPUs (AMD EPYC).", "r²SCAN phonons and their Hall coefficient, in our DFT code (4 atoms): 824 s on 32 vCPUs (AMD EPYC).", "PBEsol relaxation of the crystal, with a search for lower electronic states, in our DFT code (4 atoms): 56 s on 32 vCPUs (Intel Xeon).", "PBEsol phonons and their Hall coefficient, in our DFT code (4 atoms): 1,191 s on 32 vCPUs (AMD EPYC 9755).", "RPBE relaxation of the crystal, with a search for lower electronic states, in our DFT code (4 atoms): 21 s on 32 vCPUs (AMD EPYC).", "RPBE phonons and their Hall coefficient, in our DFT code (4 atoms): 1,208 s on 32 vCPUs (Intel Xeon)."]}